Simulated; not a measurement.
{"formula": "Fe4Co8GaSi3", "space_group": "R-3m", "property": "relaxed structure and formation energy", "method": {"name": "r²SCAN", "program": "dft", "known_error": "On magnetic metals in our tests, it missed measured formation enthalpies by 0.08 eV per atom and volumes by 2% on average. Its competing phases and elements may have used any of our builds. Put on one zero, their energies agreed within 0.13 meV per atom in nine of ten, but about one magnetic run in fifty ended in another state."}, "notes": ["A learned potential took the relaxation's first steps, and DFT finished it. No distortion of lower symmetry was looked for, except any that an order of spins or orbitals brings, so the crystal may be unstable against one.", "The hull is built from a list of measured and predicted phases of these elements, in the same method. Most of those were relaxed by a learned potential and then loosely by DFT, which in a few left the potential's cell as it was.", "In our tests the cohesive energies of 22 transition metals missed by 0.4 eV per atom on average, and a compound carries its elements' errors in proportion.", "The states at the Fermi level are averaged over about 0.1 eV.", "A label such as Fe1 counts that element's sites, in the structure's order.", "Our list of phases has no other structure of this formula, so none was compared.", "The relaxed crystal is itself among the listed phases, one from the Materials Project.", "r²SCAN puts the magnetic metals Cr, Fe and Co too low in energy beside many of their compounds, so one that has been made can seem unstable, most of all where that element is among its competing phases. In our tests, the formation energies of CoSb, Co₂P, Zr₂Co, HfCo₂, FeGe, FeSi and Cr₃Si lay about 0.1 to 0.2 eV per atom above measured ones, but those of Pt's alloys with Cr or Fe (CrPt₃, FePt, FePt₃ and Fe₃Pt) lay about as far below.", "r²SCAN can give a metal moments that are too large, or that the real one lacks, and can choose the wrong order."], "structure": {"cell": {"a": 3.971, "c": 38.906}, "sites": [["Fe", "6c", 0, 0, 0.1253], ["Fe", "6c", 0, 0, 0.3751], ["Co", "6c", 0, 0, 0.0643], ["Co", "6c", 0, 0, 0.1875], ["Co", "6c", 0, 0, 0.311], ["Co", "6c", 0, 0, 0.4381], ["Ga", "3a", 0, 0, 0], ["Si", "3b", 0, 0, 0.5], ["Si", "6c", 0, 0, 0.2498]], "relaxed_in": "r²SCAN", "before_relaxation": {"source": "a calculated one from the Materials Project", "space_group": "R-3m", "cell": {"a": 3.999, "c": 39.167}, "sites": [["Fe", "6c", 0, 0, 0.1253], ["Fe", "6c", 0, 0, 0.375], ["Co", "6c", 0, 0, 0.0642], ["Co", "6c", 0, 0, 0.1875], ["Co", "6c", 0, 0, 0.3109], ["Co", "6c", 0, 0, 0.4377], ["Ga", "3a", 0, 0, 0], ["Si", "3b", 0, 0, 0.5], ["Si", "6c", 0, 0, 0.2498]]}}, "values": {"formation_energy_eV_per_atom": -0.389, "energy_above_hull_meV_per_atom": 0, "cohesive_energy_eV_per_atom": 4.97, "band_gap_eV": 0.0, "states_at_fermi_level_per_eV_per_atom": 0.15, "unenhanced_sommerfeld_coefficient_mJ_per_K2_per_mol_of_atoms": 0.36, "density_g_per_cm3": 7.96, "volume_Å3_per_atom": 11.07, "magnetic_order": "ferromagnetic", "kind_of_order_is_decided_in_this_method": true, "net_moment_μB_per_formula_unit": 23.0, "dimensions_of_bonding": 3, "is_polar": false, "nearest_neighbours_Å": {"Fe–Co": 2.37, "Co–Si": 2.38, "Co–Ga": 2.45}, "neighbours": {"Fe1": "8 Co (1 at 2.37, 1 at 2.42 and 6 at 2.43 Å) and 6 Si (3 at 2.80 and 3 at 2.81 Å)", "Fe2": "8 Co at 2.41 to 2.49 Å, 3 Ga at 2.81 Å and 3 Si at 2.81 Å", "Co1": "4 Fe (1 at 2.37 and 3 at 2.46 Å), 3 Si at 2.41 Å, 1 Ga at 2.50 Å and 6 Co (3 at 2.78 and 3 at 2.82 Å)", "Co2 and Co4": "4 Fe at 2.42 to 2.45 Å, 4 Si at 2.41 to 2.44 Å and 6 Co at 2.78 to 2.81 Å", "Co3": "1 Si at 2.38 Å, 4 Fe (3 at 2.41 and 1 at 2.49 Å), 3 Ga at 2.45 Å and 6 Co (3 at 2.82 and 3 at 2.88 Å)", "Ga": "8 Co (6 at 2.45 and 2 at 2.50 Å) and 6 Fe at 2.81 Å", "Si1 and Si2": "8 Co at 2.38 to 2.44 Å and 6 Fe at 2.80 to 2.81 Å"}, "shortest_distances_of_other_pairs_Å": {"Fe–Fe": 3.95, "Si–Si": 3.96, "Ga–Ga": 3.97, "Ga–Si": 3.98}, "lowest_mixture_of_other_formulas": [{"formula": "Co2FeSi", "space_group": "Fm-3m", "share_of_atoms": 0.5, "formation_energy_eV_per_atom": -0.416, "structure_is_from": "the Materials Project"}, {"formula": "Fe2Co4GaSi", "space_group": "R-3m", "share_of_atoms": 0.5, "formation_energy_eV_per_atom": -0.355, "structure_is_from": "the Materials Project"}], "energy_above_that_mixture_meV_per_atom": -3}, "notes_on_the_results": {"notes": ["The formation energy is relative to ferromagnetic bcc Fe, ferromagnetic fcc Co (lower in r²SCAN than its usual form), α-Ga and diamond Si."]}, "run_times": {"relaxation_and_ground_state": ["The learned potential PET-OMat, first guess at the structure, which DFT may not use (16 atoms): 7 s on 4 vCPUs (Intel Xeon).", "r²SCAN single point, 2 runs (16 atoms, spin-polarised): 10 s (64 k-points) and 41 s (400 k-points, light settings) on 4 vCPUs (Intel Xeon).", "r²SCAN single point, 2 runs (spin-polarised): 36 s (16 atoms, 1,352 k-points) and 58 s (64 atoms, 100 k-points, light settings) on 16 vCPUs (AMD EPYC).", "r²SCAN relaxation (16 atoms, 256 k-points, spin-polarised, 5 steps): 4 s on one H100 GPU.", "r²SCAN single point, 28 runs (16 atoms, light settings): from 12 s (196 k-points) to 2.1 min (196 k-points, spin-polarised) on 4 vCPUs (AMD EPYC), summing to 15 min.", "r²SCAN single point, 27 runs (spin-polarised): from 9 s (32 atoms, 100 k-points, light settings) to 45 s (16 atoms, 1,352 k-points) on 16 vCPUs, summing to 10 min.", "r²SCAN relaxation, 5 runs (spin-polarised): from 16 s (16 atoms, 256 k-points, 5 steps) to 1.7 min (32 atoms, 120 k-points, 6 steps) on 16 vCPUs (AMD EPYC), summing to 3.0 min.", "r²SCAN single point with band energies (16 atoms, 1,352 k-points, bands at 140 k-points, spin-polarised): 4 s on one H100 GPU.", "r²SCAN single point with band energies (16 atoms, 1,352 k-points, bands at 13 k-points, spin-polarised): 2.0 min on 4 vCPUs (Intel Xeon 6975P-C).", "Together these used 5.1 vCPU-hours and 9 s of an H100."]}}